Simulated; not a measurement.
{"formula": "NiIr2Pd", "space_group": "R-3m", "property": "magnetic ordering temperature, exchange couplings and magnons", "method": {"name": "r²SCAN linear response, with a classical Monte Carlo", "program": "The DFT code and UppASD 6.0.2"}, "notes": ["The spins are turned slightly, with all the electrons free to relax, and the energy is mapped on E = −Σ J e·e over pairs of unit vectors, so a positive J favours parallel spins.", "The Curie–Weiss temperature is much rougher than an ordering temperature, and can have the wrong sign where couplings compete.", "A coupling's neighbours are the number of such pairs that an atom of its first site has, on average.", "The values leave out spin–orbit coupling.", "The remaining notes are on the crystal's structure and ground state.", "r²SCAN can give a metal moments that are too large, or that the real one lacks, and can choose the wrong order."], "caution": "Some of these results are doubtful; see the notes after them.", "structure": {"cell": {"a": 2.697, "c": 25.849}, "sites": [["Ni", "3a", 0, 0, 0], ["Ir", "6c", 0, 0, 0.2554], ["Pd", "3b", 0, 0, 0.5]], "relaxed_in": "r²SCAN", "starting_structure": "a calculated one from the Alexandria database"}, "values": {"curie_temperature_K": 110, "mean_field_temperature_K": 151, "curie_weiss_temperature_K": 151, "model_keeps_the_order": true, "magnon_bandwidth_meV": 275, "mean_spins_with_what_they_induce_μB": {"Ni": 0.57}, "chief_couplings": [{"pair": "Ni–Ni", "distance_Å": 2.7, "neighbours": 6, "J_meV": 5.95}, {"pair": "Ni–Ni", "distance_Å": 4.67, "neighbours": 6, "J_meV": -0.73}, {"pair": "Ni–Ni", "distance_Å": 5.39, "neighbours": 6, "J_meV": -0.46}, {"pair": "Ni–Ni", "distance_Å": 7.14, "neighbours": 12, "J_meV": 0.1}, {"pair": "Ni–Ni", "distance_Å": 9.55, "neighbours": 12, "J_meV": -0.94}, {"pair": "Ni–Ni", "distance_Å": 10.63, "neighbours": 6, "J_meV": 3.56}]}, "ground_state": {"method": "r²SCAN", "program": "dft", "energy_above_hull_meV_per_atom": 80, "magnetic_order": "ferromagnetic"}, "notes_on_the_results": {"notes": ["In this calculation it is a metal.", "All of one atom's couplings add up to: Ni +39.1 meV. The model fades them out between 12 and 24 Å, and each sum is of the faded ones, though the chief couplings are given whole.", "In the model this order is stable against every small turn, so no spiral, canting or other order lies lower. But the DFT code, with all the couplings that its k-mesh gives and none faded out, warned that the order is unstable. So it is doubtful that the order holds, though the model keeps it.", "Moments this small change their size as they turn, which the model leaves out, so the temperatures may be wrong by a factor of two or more. Couplings that oppose this order cancel 39% of those that favour it. The Monte Carlo's figure is sensitive to errors in that share.", "The magnons are from linear spin-wave theory without anisotropy, and the stiffness D of ħω = Dq² is 696 meV Å². That is an exchange stiffness A of 2.9 pJ/m. But the long waves depend too much on distant couplings for that to be given as a value. The higher magnons would be broadened by the electrons' spin flips. The model holds these small moments at a fixed size, so its magnons may be far off.", "The response is on a k-mesh of 2,000 points, with a smearing of 0.1 eV.", "A metal's distant couplings converge slowly. In our test on 142 metals of up to 16 atoms, by the force theorem, a k-mesh 1.5 times as fine, with the couplings faded out by 36 Å, changed the mean-field temperature by a median 1%. It changed those stiffnesses and magnon speeds that we would give as values by a median 3%, and one in ten by over 14%, and it reversed the order's stability against small turns in 9 of the metals."]}, "run_times": {"this_property": ["r²SCAN single point (4 atoms, 338 k-points, spin-polarised, light settings): 7 s on 4 vCPUs (Intel Xeon).", "r²SCAN single point with exchange couplings (4 atoms, 2,000 k-points, spin-polarised): 15 min on 4 vCPUs (Intel Xeon).", "UppASD, classical Heisenberg Monte Carlo temperature scan with the model's ground state and spin waves (1 spin and 534 couplings per cell, supercells of some thousands of spins): 7.7 min on 2 vCPUs (AMD EPYC).", "Together these used 77 vCPU-minutes."]}}